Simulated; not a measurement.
{"formula": "La2Rh4Sn3Ge", "space_group": "P-4m2", "property": "Mössbauer parameters", "of": {"nucleus": "119Sn"}, "method": {"name": "r²SCAN", "program": "dft", "known_error": "In our tests its isomer shifts missed 27 measured ones by 0.12 mm/s on average, and its splittings were typically a quarter off, and too large for tin(II)."}, "notes": ["The parameters are for atoms at rest. Velocities are for the γ ray of 23.87 keV. The splitting has the sign of eQVzz, for the excited level's tabulated quadrupole moment Q of −132 mb (Stone, IAEA, INDC(NDS)-0833, 2021). A site's number counts its element's sites in the structure's order.", "The isomer shift is against CaSnO₃ or SnO₂, from the density at the nucleus by a straight line that is fitted to the measured shifts of 27 sites. How well it ranks similar crystals hasn't been tested.", "Spin–orbit coupling is left out, which can move the gradients at and beside Sn. In our tests it moved some heavy elements' by next to nothing, and Bi's in Bi₂Se₃ by over half."], "structure": {"cell": {"a": 4.475, "c": 10.549}, "sites": [["La", "2g", 0, 0.5, 0.2582], ["Rh", "1a", 0, 0, 0], ["Rh", "1b", 0.5, 0.5, 0], ["Rh", "2g", 0, 0.5, 0.6223], ["Sn", "1c", 0.5, 0.5, 0.5], ["Sn", "2g", 0, 0.5, 0.8693], ["Ge", "1d", 0, 0, 0.5]], "relaxed_in": "r²SCAN", "starting_structure": "a calculated one from the Alexandria database"}, "values": {"sites": {"Sn1": {"isomer_shift_mm_per_s": 1.71, "quadrupole_splitting_mm_per_s": 0.91, "Vzz_1e21_V_per_m2": -10.9, "asymmetry": 0, "Vzz_axis": "along c"}, "Sn2": {"isomer_shift_mm_per_s": 1.68, "quadrupole_splitting_mm_per_s": 0.51, "Vzz_1e21_V_per_m2": -6.15, "asymmetry": 0.09, "Vzz_axis": "along c (towards a neighbouring Rh)"}}, "mean_isomer_shift_mm_per_s": 1.69}, "ground_state": {"method": "r²SCAN", "program": "dft", "energy_above_hull_meV_per_atom": 42, "magnetic_order": "none"}, "notes_on_the_results": {"notes": ["By Löwdin's projections, Sn1's valence shell holds 1.31 s and 2.66 p electrons, of which the p orbital along the axis of Vzz holds 1.00 electrons, and the two across it 0.83 each on average; Sn2's valence shell holds 1.35 s and 2.80 p electrons, of which the p orbital along the axis of Vzz holds 0.96 electrons, and the two across it 0.92 each on average. These counts move charge from anions to cations, so they compare only between sites with like neighbours, and to about 0.03 electron. In our tests an imbalance of under 0.2 electron followed the gradient poorly. In a few test crystals an s electron was worth about +3.6 mm/s of shift, and a p electron −0.4."]}, "run_times": {"this_property": ["r²SCAN single point with electric field gradients (10 atoms, 1,960 k-points): 32 s on 16 vCPUs (AMD EPYC).", "r²SCAN single point with electric field gradients (10 atoms, 864 k-points): 63 s on 4 vCPUs (AMD EPYC).", "r²SCAN single point (10 atoms, 432 k-points): 56 s on 4 vCPUs (AMD EPYC).", "Together these used 16 vCPU-minutes."]}}